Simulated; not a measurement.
{"formula": "ZnO", "space_group": "P6_3mc", "property": "the elastic constants, and the bulk, shear and Young's moduli", "method": {"name": "small strains, starting from the crystal as relaxed in LAK", "program": "VASP 6.6.1", "run_in": "LAK", "as_run": ["VASP strained the relaxed crystal, in LAK."], "in_general": "The cell is strained slightly along each independent direction, its atoms are relaxed, and the elastic constants are read from the stresses, in the ground state's own method and magnetic order. The moduli are Hill's means for a dense polycrystal at 0 K. They say how a perfect crystal gives at first, and nothing of when it yields or breaks. Our DFT code, VASP or ABINIT gives the forces and stresses, and our own scripts fit the constants to them. Outside our DFT code they also relax the atoms, and they correct VASP's stress for its cutoff."}, "notes": ["VASP strained the relaxed crystal, in LAK."], "structure": {"cell": {"a": 3.273, "c": 5.279}, "sites": [["Zn", "2b", "1/3", "2/3", 0], ["O", "2b", "1/3", "2/3", 0.3795]], "relaxed_in": "LAK", "starting_structure": "a measured one from the Crystallography Open Database"}, "values": {"bulk_modulus_in_GPa": 148, "shear_modulus_in_GPa": 44, "Young's_modulus_in_GPa": 121}, "notes_on_the_results": {"notes": ["Elastic constants in GPa (atoms relaxed under strains of about 1%, x along a and y in the plane of a and b): C₁₁ = 204, C₁₂ = 120, C₁₃ = 111, C₃₃ = 241, C₄₄ = 40.4.", "A polycrystal, by Hill's mean: bulk modulus 148 GPa, shear modulus 44.5 GPa, Young's modulus 121 GPa, Poisson's ratio 0.36."]}, "run_times": {"this_calculation": ["The learned potential PET-OMat, finite-difference Hessian to precondition DFT's relaxation, 4 runs (4 atoms): 6 to 9 s each on 4 vCPUs (AMD EPYC), summing to 30 s.", "VASP, LAK relaxation in a fixed cell for the elastic constants, 2 runs (4 atoms, 486 k-points, 3 steps): 76 to 81 s each on 4 vCPUs (AMD EPYC).", "VASP, LAK relaxation in a fixed cell for the elastic constants, 2 runs (4 atoms, 486 k-points, 5 steps): 99 s to 2.2 min each on 16 vCPUs (AMD EPYC).", "Together these used 74 vCPU-minutes."]}}